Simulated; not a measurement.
{"formula": "Ba2NiF6", "space_group": "I4/mmm", "property": "refractive index and optical absorption", "method": {"name": "r²SCAN+U by independent particles, moved to HSE06's gap, without excitons, local fields, phonons or spin–orbit coupling", "program": "dft", "known_error": "We have no test on magnets, and in our tests on 54 other crystals with direct gaps over 1.2 eV, it missed the refractive index measured below the gap by 3% on average."}, "notes": ["In a magnet one shift for all transitions is crude, and those within an ion's own shell, which colour many such crystals, are missing.", "The onsets share the error of HSE06's gap. In our tests on 44 magnetic insulators of 3d metals, HSE06 missed the measured gap, mostly an edge of absorption, by 0.7 eV on average, and was usually too wide.", "The remaining notes are on the crystal's structure and ground state.", "A real form can lie above another if it is made at high pressure or temperature. DFT can also misrank two forms, as r²SCAN puts rutile above anatase, and hcp Co above bcc.", "In our tests on five chlorides and bromides, the gap in r²SCAN with a U was up to 1.5 eV too narrow. We have tested no fluoride, whose gap may be several eV too narrow.", "r²SCAN+U can choose the wrong magnetic order, or give one to a crystal that really has none."], "caution": "Some of these results are doubtful; see the notes after them.", "structure": {"cell": {"a": 4.075, "c": 16.151}, "sites": [["Ba", "4e", 0, 0, 0.3499], ["Ni", "2a", 0, 0, 0], ["F", "4c", 0, 0.5, 0], ["F", "4d", 0, 0.5, 0.25], ["F", "4e", 0, 0, 0.1201]], "relaxed_in": "r²SCAN+U (U = 2.4 eV on Ni)", "starting_structure": "a calculated one from the Materials Project"}, "values": {"refractive_index_at_long_wavelengths": 1.58, "electronic_permittivity": 2.51, "refractive_index_at_589_nm": 1.6, "refractive_index_at_589_nm_by_polarisation": {"across c": 1.6, "along c": 1.59}, "birefringence_at_long_wavelengths": 0.006, "birefringence_at_589_nm": 0.007, "abbe_number": 78, "onset_of_direct_absorption_at_1_per_μm_eV": 6.26, "onset_above_band_gap_eV": 0.04, "onset_of_direct_absorption_at_10_per_μm_eV": 6.31, "direct_absorption_at_589_nm_per_μm": 0, "efficiency_of_an_ideal_solar_cell_0.5_μm_thick_by_direct_absorption_percent": 0.0}, "ground_state": {"method": "r²SCAN+U", "program": "dft", "energy_above_hull_meV_per_atom": 6, "magnetic_order": "antiferromagnetic"}, "notes_on_the_results": {"notes": ["Every transition is moved up by 1.15 eV, which makes the least direct gap 6.26 eV, as in HSE06. The band gap in HSE06 is 6.22 eV, and without phonons nothing is absorbed between the two.", "The transition across r²SCAN+U's least direct gap is forbidden or nearly so: its Kane energy 2|p|²/m is under 0.01 eV. No transition at that point up to 3.0 eV higher has a mean Kane energy of 1 eV. But absorption is strong just above that gap, so the transition across the least direct gap doesn't describe the edge.", "Some polarisation reaches 1 per μm at 6.26 eV, but from 6.81 to 7.02 eV none does, and only at 7.34 eV do they all. By axis, it is first reached at 6.26 eV across c and 7.34 eV along c. In between, the strongest absorption falls back to 0.08 per μm, at 6.88 eV.", "Up to 13 eV, the mean ε₂, smoothed, has 5 peaks, of which the lowest in energy and the most prominent are 0.35 at 6.4 eV, 0.61 at 7.3 eV, 0.87 at 9.4 eV and 3.9 at 11.4 eV.", "A weaker band lies below the main absorption, and the onset at 1 per μm may be either's.", "The remaining notes are on the crystal's structure and ground state.", "The crystal lies 6 meV per atom above another structure of this formula, one from our own calculations in space group P-3m1."]}, "run_times": {"this_property": ["HSE06 single point with band energies (18 atoms, 24 k-points, bands at 3 k-points, spin-polarised): 31 s on 16 vCPUs (AMD EPYC).", "r²SCAN+U single point with independent-particle optics, 2 runs (18 atoms, 160 k-points, spin-polarised): 41 s (1 k-point for the optics, 66 empty bands) and 18 min (87 empty bands) on 16 vCPUs (AMD EPYC).", "Together these used 5.1 vCPU-hours."]}}